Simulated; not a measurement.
{"step": "HCHO* → HCO* + H*", "face": "Ni(111)", "about": "Part of a network of reactions for the thermal atomic layer deposition of Ni on itself. The slab was cut from the crystal at rev-vdW-DF2's lattice (a = 3.497 Å), and is 6.1 Å thick, with its lowest 50% of atoms held. It's a magnet in rev-vdW-DF2, with up to 0.7 μB on an atom, and the learned potentials that proposed its structures take no spin. In rev-vdW-DF2's tests of this slab with Cl, CO and an adatom, a finer k-mesh than the energies' moved an energy of adsorption by up to 0.01 eV (0.8%), a wider cell (where the site was the same) by 0.007 eV (0.4%), and more held layers by 0.01 eV (0.6%), where the percentages are of those energies' mean size. r²SCAN+rVV10 makes the clean slab a stronger magnet than rev-vdW-DF2 does (0.81 μB an atom against 0.65), and can stand apart on it: counted from CH₄ and H₂, it puts a C atom 0.48 eV higher, against at most 0.13 on the pure metals without spin.", "method": "Plane-wave PAW DFT in our DFT code. rev-vdW-DF2 made the structures and vibrations, from starts that learned potentials proposed, and r²SCAN+rVV10, optB88-vdW and RPBE are single points on those structures. optB88-vdW is close kin to rev-vdW-DF2, so their agreement shows little, and RPBE has no dispersion, so it binds large fragments too weakly. A star marks what is adsorbed. Each fragment is alone in its cell on a clean face, where a film that grows is crowded and rough. Energies are electronic, with no zero-point energy unless they say so. The slab is Ni64, with its lowest 32 atoms held, in a cell of 0.85 nm² by 22.5 Å, with a dipole correction. Its k-mesh is 2×2 shifted for structures and 3×3 shifted for energies, which are extrapolated from a Gaussian smearing of 0.2 eV. Each energy had a search for lower electronic states. rev-vdW-DF2's also tested for a magnet, and the other methods have spin only where it found one. Wavenumbers are with the slab held still, so by the reduced mass the stretch of a bond to one of its atoms is too low, by up to about half where that atom is much the lighter. Reactants and products are each at their lowest found, and apart, from runs that aren't among those timed here. Free molecules and solids were relaxed in rev-vdW-DF2 too, in cells and meshes of their own, and each method has one cutoff for them and the slab. Atoms count as bonded within 1.22 times the sum of their covalent radii plus 0.1 Å, and hollows of different stacking aren't told apart.", "search": "The learned potential PET-MAD began 18 scans and 40 guesses with the bonds half made, and refined the lowest, which it also tried at 24 other places. Another learned potential climbed from 32 copies of the lowest tops. DFT tried 3 of the lowest paths, and a lower one may exist. Moves between sites and conformers are taken to be faster than the step. One calculator jumped between all these structures, which is the likely cause of any warning on its trajectory's energy.", "known_errors": ["Against 15 barriers of small molecules on Ru, Rh, Ir and NiAl, derived from measurements (three are those of functionals that match molecular beams, one of them RPBE), the mean absolute error was 0.41 eV (46% of the mean size) in rev-vdW-DF2, 0.50 (55%) in r²SCAN+rVV10, 0.35 (39%) in optB88-vdW and 0.16 (18%) in RPBE. On average rev-vdW-DF2 put the 7 from the gas 0.56 eV (77%) too low, the 5 splittings on the surface 0.29 eV (31%) too low and the 3 recombinations 0.28 eV (22%) too high. In rev-vdW-DF2, 29 differences between them of over 0.2 eV (0.87 on average) were 58% off, and 86% had the right sign. So rev-vdW-DF2 missed our pass mark (0.2 eV and 25%, with differences under 50% off and 85% right in sign). RPBE met it. Trends between faces are barely tested. No measured case had a halogen, a precursor or a large ligand, or was on Mo or a silicide.", "A random 162 steps were searched again on PET-MAD alone, about three times as hard and from another seed. In rev-vdW-DF2 its top was over 0.1 eV lower (about 14% of a typical barrier) in 24, and that much higher in 11. Only 10 of the lower ones were converged saddles that lead to the products, and those were at most 0.5 eV lower.", "As a test of the program alone, VASP made r²SCAN+rVV10 single points on the same structures for 1099 steps of smaller fragments without spin. Its barriers differed from our DFT code's by a mean 0.004 eV (0.6% of their mean size), and by at most 0.03."], "outcome": "The top is a saddle that was converged on DFT's forces, with a negative curvature along its mode. DFT relaxations from its two sides gave the structures before and after it. Those could stop at 0.05 eV/Å, so either may be a shelf and no true minimum.", "top_above_the_reactants_eV": {"rev-vdW-DF2": 0.33, "r²SCAN+rVV10": 0.41, "optB88-vdW": 0.41, "RPBE": 0.35, "range": "0.08 eV, 21% of their mean size (0.08 eV without RPBE)"}, "top_above_the_free_molecule_eV": {"rev-vdW-DF2": -0.69, "r²SCAN+rVV10": -0.9, "optB88-vdW": -0.61, "RPBE": 0.12, "range": "1.02 eV, 176% of their mean size (0.29 eV without RPBE)", "signs": "differ, but only by RPBE's"}, "reaction_energy_eV": {"rev-vdW-DF2": -0.39, "r²SCAN+rVV10": -0.24, "optB88-vdW": -0.32, "RPBE": -0.35, "range": "0.15 eV, 46% of their mean size (0.15 eV without RPBE)", "signs": "agree"}, "rates": {"about": "By transition-state theory, at kT/h over the highest in free energy of the top and the two sides, with no tunnelling, diffusion or count of equivalent paths. Where two fragments meet, a constant is per site, and is to be multiplied by both coverages. The adsorbate's atoms vibrate harmonically on a rigid slab, with imaginary modes and those under 50 cm⁻¹ raised to that, which understates the entropy of what is loosely bound.", "°C": [200, 300, 400], "forward": {"rev-vdW-DF2_zero_point_change_to_the_top_eV": -0.15, "rev-vdW-DF2_prefactor_over_the_top_at_300_°C_per_s": "1.2e+13", "log10_rate_constant_per_s": {"rev-vdW-DF2": [11.1, 11.5, 11.8], "r²SCAN+rVV10": [10.2, 10.8, 11.2], "optB88-vdW": [10.2, 10.8, 11.2], "RPBE": [10.9, 11.3, 11.6], "range": [0.9, 0.7, 0.6], "range_without_RPBE": [0.9, 0.7, 0.6]}}, "backward": {"rev-vdW-DF2_zero_point_change_to_the_top_eV": -0.01, "rev-vdW-DF2_prefactor_over_the_top_at_300_°C_per_s": "1.1e+13", "log10_rate_constant_per_s": {"rev-vdW-DF2": [5.4, 6.8, 7.8], "r²SCAN+rVV10": [6.1, 7.4, 8.3], "optB88-vdW": [5.3, 6.7, 7.7], "RPBE": [5.7, 7.0, 7.9], "range": [0.8, 0.7, 0.6], "range_without_RPBE": [0.8, 0.7, 0.6]}}, "from_the_gas": {"about": "Of an ideal gas that is trapped at every collision, and then either leaves or takes this step, on 15 sites a nm².", "collisions_per_site_and_s_at_10_Pa": [15000.0, 13000.0, 12000.0], "log10_chance_per_collision": {"rev-vdW-DF2": [0.0, 0.0, 0.0], "r²SCAN+rVV10": [0.0, 0.0, 0.0], "optB88-vdW": [0.0, 0.0, 0.0], "RPBE": [-4.5, -4.3, -4.2], "range": [4.5, 4.3, 4.2], "range_without_RPBE": [0.0, 0.0, 0.0]}}}, "in_rev-vdW-DF2": {"apart": {"HCHO*": "C to 1 Ni; O to 2 Ni", "HCO*": "C to 2 Ni; O to 1 Ni", "H*": "H to 3 Ni"}, "along_the_path": {"before": {"eV_against_the_top_on_the_structures_mesh": -0.18, "parting_C1–H3_Å": 1.14, "bonded": "C to 3 Ni; O to 1 Ni"}, "top": {"eV_against_the_top_on_the_structures_mesh": 0.0, "parting_C1–H3_Å": 1.55, "bonded": "C to 2 Ni; H to 1 Ni; O to 1 Ni"}, "after": {"eV_against_the_top_on_the_structures_mesh": -0.74, "parting_C1–H3_Å": 2.82, "bonded": "C to 2 Ni; H to 3 Ni; O to 1 Ni"}}, "at_the_top": {"bonds_to_the_slab_Å": {"C1–Ni(s)": [1.96, 2.03], "H3–Ni(s)": [1.51], "O4–Ni(s)": [1.91]}, "own_bonds_Å": {"C1–H2": 1.11, "C1–O4": 1.3}, "bader_charge_e": -0.49, "bader_charges_e": {"C1": 0.48, "H2": 0.08, "H3": -0.05, "O4": -1.0}, "work_function_eV": {"clean": 5.33, "with_it": 5.18}, "d_band_centre_of_the_bonded_atoms_when_clean_eV": -1.46, "moment_of_the_cell_μB": {"clean": 41.45, "with_it": 40.56}, "largest_move_of_a_slab_atom_Å": 0.11, "wavenumbers_cm-1": "773i 122 196 218 359 482 608 862 1199 1227 1810 2895", "structure_Å": "C1 0.00 0.00 1.62; H2 0.46 0.62 2.41; H3 1.12 -1.07 1.56; O4 -1.15 -0.53 1.90; Ni(s) 0.88 -0.84 0.08; Ni(s) -0.36 1.28 0.08; Ni(s) -1.68 -0.87 0.09"}}, "notes": ["No barrier was sought between the gas and its adsorbed state."], "run_times": ["a search for a fragment's poses with the learned potential PET-MAD (68 atoms): 89 s on 16 vCPUs (Intel Xeon).", "a search for a step's saddles with the learned potential PET-MAD (68 atoms): 809 s on 16 vCPUs (Intel Xeon).", "rev-vdW-DF2 search for a saddle and its ends in our DFT code, with the learned potential PET-MAD choosing the steps, 2 runs (68 atoms): 989 to 1,269 s each on 16 vCPUs (Intel Xeon).", "rev-vdW-DF2 relaxation of a slab in our DFT code (64 atoms): 78 s on 16 vCPUs (AMD EPYC).", "rev-vdW-DF2 single point on a slab in our DFT code, with a search for lower electronic states, 3 runs (64 to 68 atoms): 145 to 575 s each on 16 vCPUs (AMD EPYC, Intel Xeon).", "r²SCAN+rVV10 single point on a slab in our DFT code, with a search for lower electronic states, 2 runs (64 to 68 atoms): 550 to 1,873 s each on 16 vCPUs (Intel Xeon).", "optB88-vdW single point on a slab in our DFT code, with a search for lower electronic states, 2 runs (64 to 68 atoms): 158 to 363 s each on 16 vCPUs (AMD EPYC, Intel Xeon).", "RPBE single point on a slab in our DFT code, with a search for lower electronic states, 2 runs (64 to 68 atoms): 226 to 316 s each on 16 vCPUs (Intel Xeon).", "searches for saddles and their ends with a learned potential, and not DFT (68 atoms): 16 s on one shared H100.", "rev-vdW-DF2 force constants of an adsorbate by finite differences in our DFT code (68 atoms): 493 s on 16 vCPUs (AMD EPYC)."]}